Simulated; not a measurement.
{"formula": "ZnWO4", "space_group": "P2/c", "property": "the elastic constants, and the bulk, shear and Young's moduli", "method": {"name": "small strains, starting from the crystal as relaxed in vdW-DF2", "program": "VASP 6.6.1", "run_in": "vdW-DF2", "as_run": ["VASP strained the relaxed crystal, in vdW-DF2."], "by_quantity": ["bulk modulus: vdW-DF2, Hill's mean"], "in_general": "The cell is strained slightly along each independent direction, its atoms are relaxed, and the elastic constants are read from the stresses, in the ground state's own method and magnetic order. The moduli are Hill's means for a dense polycrystal at 0 K. They say how a perfect crystal gives at first, and nothing of when it yields or breaks. Our DFT code, VASP or ABINIT gives the forces and stresses, and our own scripts fit the constants to them. Outside our DFT code they also relax the atoms, and they correct VASP's stress for its cutoff."}, "notes": ["VASP strained the relaxed crystal, in vdW-DF2."], "caution": "Some of these results are doubtful; see the notes after them.", "values": {"bulk_modulus_in_GPa": 122, "shear_modulus_in_GPa": 37, "Young's_modulus_in_GPa": 101}, "structure": {"cell": {"a": 4.794, "b": 5.927, "c": 5.046, "beta": 90.74}, "sites": [["Zn", "2e", 0, 0.1855, 0.25], ["W", "2f", 0.5, 0.6826, 0.25], ["O", "4g", 0.246, 0.1271, 0.5969], ["O", "4g", 0.2849, 0.3942, 0.0611]], "relaxed_in": "vdW-DF2", "starting_structure": "a measured one from the Crystallography Open Database"}, "notes_on_the_results": {"notes": ["Elastic constants in GPa (atoms relaxed under strains of about 1%, x along a and y in the plane of a and b): C₁₁ = 194, C₁₂ = 76.2, C₁₃ = 97.5, C₂₂ = 153, C₂₃ = 98.5, C₃₃ = 248, C₄₄ = 50.5, C₅₅ = 57.0, C₆₆ = 10.6, C₁₅ = 12.2, C₂₅ = 17.4, C₃₅ = −2.0, C₄₆ = 1.3.", "A polycrystal, by Hill's mean: bulk modulus 122 GPa, shear modulus 37.1 GPa, Young's modulus 101 GPa, Poisson's ratio 0.36. The crystal is so anisotropic that the mean is only a rough guide, since Reuss's and Voigt's bounds put the shear modulus between 28.9 and 45.2 GPa."]}, "run_times": {"this_calculation": ["The learned potential PET-OMat, finite-difference Hessian to precondition DFT's relaxation, 9 runs (12 atoms): 10 to 13 s each on 4 vCPUs (AMD EPYC), summing to 1.8 min.", "VASP, vdW-DF2 relaxation in a fixed cell for the elastic constants, 9 runs (12 atoms, 120 k-points): from 85 s (1 step) to 12 min (5 steps) on 16 vCPUs, summing to 52 min.", "Together these used 14 vCPU-hours."]}}